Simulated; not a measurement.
{"formula": "Sc2Mn12GaGe11", "space_group": "P-6m2", "property": "magnetic ground state among collinear orders", "method": {"name": "r²SCAN", "program": "dft", "known_error": "On metals of V to Ni other than oxides and halides in our tests, it told rightly whether a magnet has a net moment or is an antiferromagnet in 82 of 96, made strong magnets' net moments 14% too large on average, and gave moments to 13 of 22 that have no magnetic order. Its competing phases and elements may have used any of our builds. Put on one zero, their energies agreed within 0.13 meV per atom in nine of ten, but about one magnetic run in fifty ended in another state."}, "notes": ["The moments are spins alone, and a site's is that within a sphere whose radius is about 0.4 of its atom's shortest bond.", "A label such as Mn1 counts that element's sites, in the structure's order.", "Moments that are too large can reverse the polarisation's sign, as they do in iron.", "In our tests r²SCAN made most magnetic metals' net moments too large, a few by over half. A weak moment can be several times too large, and even a large one may not be real."], "caution": "Some of these results are doubtful; see the notes after them.", "structure": {"cell": {"a": 5.127, "c": 16.253}, "sites": [["Sc", "2g", 0, 0, 0.2505], ["Mn", "6n", 0.5, 0.5, 0.3758], ["Mn", "6n", 0.5005, 0.4995, 0.1269], ["Ga", "1c", "1/3", "2/3", 0], ["Ge", "1d", "1/3", "2/3", 0.5], ["Ge", "1e", "2/3", "1/3", 0], ["Ge", "1f", "2/3", "1/3", 0.5], ["Ge", "2g", 0, 0, 0.0812], ["Ge", "2g", 0, 0, 0.4196], ["Ge", "2h", "1/3", "2/3", 0.2512], ["Ge", "2i", "2/3", "1/3", 0.2515]], "relaxed_in": "r²SCAN", "starting_structure": "a calculated one from the Materials Project"}, "values": {"magnetic_order": "ferrimagnetic", "kind_of_order_is_decided_in_this_method": true, "net_moment_μB_per_formula_unit": 0.53, "magnetisation_T": 0.017, "site_moments_μB": {"Mn1": -2.43, "Mn2": 2.53, "Ga": -0.11, "Ge1": 0.14, "Ge2": -0.17, "Ge3": 0.14, "Ge4": -0.15, "Ge5": 0.15}, "spin_polarisation_at_fermi_level_percent": -18, "list_of_orders": [{"order": "the ground state's order (spins opposed in none of the Mn1–Mn1 pairs at 4.05 Å, all of the Mn1–Mn2 pairs at 4.06 Å and none of the Mn2–Mn2 pairs at 4.13 Å)", "energy_meV_per_magnetic_atom": -11.7}, {"order": "parallel spins", "energy_meV_per_magnetic_atom": 0}, {"order": "spins opposed in none of the Mn1–Mn1 pairs at 4.05 Å, all of the Mn1–Mn2 pairs at 4.06 Å and all of the Mn2–Mn2 pairs at 4.13 Å", "energy_meV_per_magnetic_atom": 17.6}]}, "ground_state": {"method": "r²SCAN", "program": "dft", "energy_above_hull_meV_per_atom": 10}, "notes_on_the_results": {"notes": ["By their coarse meshes of k-points, the list's energies can be several meV off.", "The polarisation is averaged over about 0.1 eV, and is negative since it favours the minority spin.", "Spins are parallel out to 2.56 Å, and opposed in all of the Mn1–Mn2 pairs at 4.04 Å and in none of the Mn2–Mn2 pairs at 4.12 Å.", "This is the lowest state found from 63 collinear starts. The list's distances and energies, per Mn, are from rougher runs with fewer k-points, on the structure relaxed from parallel spins. With the two compared states relaxed and with the full k-points, this state lies 13.3 meV per Mn below parallel spins. The list leaves out further states, from +21 up."]}}